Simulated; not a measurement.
{"formula": "La2CoSi3", "space_group": "Fmmm", "property": "plasma frequency and Fermi velocity", "method": {"name": "r²SCAN", "program": "The DFT code and BoltzTraP2 26.3.1", "known_error": "In our tests on 28 metals, its plasma frequencies missed the measured ones by 13% in the median and were mostly too high, most of all in the magnets Fe and FeSn, at 1.7 and 2.6 times the measured."}, "notes": ["BoltzTraP2 interpolated the bands from 1764 irreducible k-points. The sums over the Fermi surface are at 300 K, without spin–orbit coupling, averaged over magnetic domains. The plasma frequency is Drude's, unscreened. All electrons are taken to have one mean free path λ, which isn't calculated. Correlations that make electrons heavier are left out.", "These are the figures of the magnetic order that is given, and can change much with that order.", "The remaining notes are on the crystal's structure and ground state.", "r²SCAN puts the magnetic metals Cr, Fe and Co too low in energy beside many of their compounds, so one that has been made can seem unstable, most of all where that element is among its competing phases."], "caution": "The crystal's structure or ground state is in some doubt; see the notes after the results.", "values": {"plasma_frequency_eV": 1.57, "rms_fermi_velocity_1e5_m_per_s": 2.11, "resistivity_times_mean_free_path_1e-16_ohm_m2": 45.8, "lowest_plasma_frequency_eV": 1.2, "highest_plasma_frequency_eV": 1.85, "resistivity_times_mean_free_path_along_best_axis_1e-16_ohm_m2": 36.5, "resistivity_times_mean_free_path_along_worst_axis_1e-16_ohm_m2": 70.5}, "structure": {"cell": {"a": 8.189, "b": 8.838, "c": 14.124}, "sites": [["La", "8f", 0.25, 0.25, 0.25], ["La", "8h", 0, 0.2488, 0], ["Co", "8i", 0, 0, 0.163], ["Si", "8i", 0, 0, 0.3269], ["Si", "16n", 0.244, 0, 0.0857]], "relaxed_in": "r²SCAN", "starting_structure": "a calculated one from the Alexandria database"}, "ground_state": {"method": "r²SCAN", "program": "dft", "energy_above_hull_meV_per_atom": 11, "magnetic_order": "antiferromagnetic"}, "notes_on_the_results": {"notes": ["The plasma frequency is 1.85 eV along b, 1.59 along c and 1.20 along a, with a root mean square of 1.57. On their own k-mesh, these sums have 0.45 states per eV and atom at the Fermi level.", "The resistivity times λ is 36.5 × 10⁻¹⁶ Ω m² along b, 41.8 along c and 70.5 along a, with a harmonic mean of 45.8.", "The remaining notes are on the crystal's structure and ground state.", "The crystal lies 11 meV per atom above another structure of this formula, one built by analogy in space group P6/mmm.", "Only some starts reach its moments, and DFT often gives such a metal moments that the real one lacks, so this one's may not be real.", "In its magnetic order, a distortion strains the crystal by up to 0.2% and shifts atoms by up to 0.04 Å, which is averaged out in the structure that is given."]}, "run_times": {"this_property": ["r²SCAN single point with band energies, 11 runs (24 atoms, 180 k-points, spin-polarised): from 2.4 min (bands at 82 k-points) to 4.0 min (bands at 441 k-points) on 16 vCPUs (AMD EPYC), summing to 39 min.", "BoltzTraP2, band interpolation and Boltzmann transport, 4 runs (24 atoms, 20 bands): from 4 s (82 irreducible k-points) to 18 s (1,764 irreducible k-points) on 4 vCPUs (AMD EPYC), summing to 33 s.", "Together these used 10 vCPU-hours."]}}